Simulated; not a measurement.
{"formula": "CaRhAl4Si2", "space_group": "P4/mmm", "property": "Bader charges", "method": {"name": "r²SCAN, with Bader's analysis of the density", "program": "our DFT code", "known_error": "In our tests on over 100 crystals, our DFT code's and VASP's mean charges of an element differed by 0.01 e in the median, and by about 0.3 e at most, in perchlorates, where our DFT code's match a calculation with all the electrons."}, "notes": ["A Bader charge is not an oxidation state: in a salt it's usually smaller, and in an alloy it also counts how the atoms share the space.", "Our own script averages the atoms' charges, and gives any maximum of the density on a bond between two like atoms of a non-metal or metalloid to those atoms.", "Electrons between the atoms, as in an electride, count as an atom's unless the density has a maximum there."], "structure": {"cell": {"a": 4.122, "c": 8.369}, "sites": [["Ca", "1a", 0, 0, 0], ["Rh", "1b", 0, 0, 0.5], ["Al", "4i", 0, 0.5, 0.3314], ["Si", "2h", 0.5, 0.5, 0.1409]], "relaxed_in": "r²SCAN", "starting_structure": "a calculated one, made by putting other elements into a structure from the Materials Project or the Crystallography Open Database and relaxing it with the learned potential PET-OMat"}, "values": {"mean_charges_e": {"Ca": 1.39, "Rh": -4.35, "Al": 1.77, "Si": -2.05}, "mean_basin_volumes_Å3": {"Ca": 13.8, "Rh": 36.8, "Al": 8.0, "Si": 29.8}}, "ground_state": {"method": "r²SCAN", "program": "our DFT code", "energy_above_hull_meV_per_atom": 0, "magnetic_order": "none"}, "run_times": {"this_property": ["Our DFT code, r²SCAN single point with Bader charges (8 atoms, 576 k-points): 18 s on 4 vCPUs (AMD EPYC)."]}}